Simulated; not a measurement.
{"formula": "FeCu6Zn5", "space_group": "Cmmm", "property": "plasma frequency and Fermi velocity", "method": {"name": "r²SCAN", "program": "The DFT code and BoltzTraP2 26.3.1", "known_error": "In our tests on 28 metals, its plasma frequencies missed the measured ones by 13% in the median and were mostly too high, most of all in the magnets Fe and FeSn, at 1.7 and 2.6 times the measured."}, "notes": ["BoltzTraP2 interpolated the bands from 4232 irreducible k-points. The sums over the Fermi surface are at 300 K, without spin–orbit coupling. The plasma frequency is Drude's, unscreened. All electrons are taken to have one mean free path λ, which isn't calculated. Correlations that make electrons heavier are left out.", "These are the figures of the magnetic order that is given, and can change much with that order.", "The remaining notes are on the crystal's structure and ground state.", "r²SCAN puts the magnetic metals Cr, Fe and Co too low in energy beside many of their compounds, so one that has been made can seem unstable, most of all where that element is among its competing phases.", "r²SCAN can give a metal moments that are too large, or that the real one lacks, and can choose the wrong order."], "caution": "The crystal's structure or ground state is in some doubt; see the notes after the results.", "structure": {"cell": {"a": 4.135, "b": 12.441, "c": 5.776}, "sites": [["Fe", "2a", 0, 0, 0], ["Cu", "4l", 0, 0.5, 0.2488], ["Cu", "8n", 0, 0.1678, 0.2484], ["Zn", "2d", 0, 0, 0.5], ["Zn", "4i", 0, 0.3362, 0], ["Zn", "4j", 0, 0.3344, 0.5]], "relaxed_in": "r²SCAN", "starting_structure": "a calculated one from the Alexandria database"}, "values": {"plasma_frequency_eV": 6.93, "rms_fermi_velocity_1e5_m_per_s": 8.44, "resistivity_times_mean_free_path_1e-16_ohm_m2": 10.4, "lowest_plasma_frequency_eV": 6.58, "highest_plasma_frequency_eV": 7.26, "resistivity_times_mean_free_path_along_best_axis_1e-16_ohm_m2": 9.4, "resistivity_times_mean_free_path_along_worst_axis_1e-16_ohm_m2": 11.8, "spin_polarisation_of_current_percent": 62}, "ground_state": {"method": "r²SCAN", "program": "dft", "energy_above_hull_meV_per_atom": 57, "magnetic_order": "ferromagnetic", "kind_of_order_is_decided_in_this_method": false}, "notes_on_the_results": {"notes": ["The plasma frequency is 7.26 eV along a, 6.93 along c and 6.58 along b, with a root mean square of 6.93.", "The resistivity times λ is 9.40 × 10⁻¹⁶ Ω m² along a, 10.2 along c and 11.8 along b, with a harmonic mean of 10.4.", "The mean plasma frequency is 6.24 eV for the majority spin and 3.02 eV for the minority spin, which add in squares. In these sums the two spins have 0.12 and 0.19 states per eV and atom, with root-mean-square velocities of 12.2 and 4.70 × 10⁵ m/s. With one relaxation time, the current's spin polarisation is 62%, in favour of the majority spin.", "The remaining notes are on the crystal's structure and ground state.", "The crystal's relaxation moved far from the starting structure.", "The magnetic order is undecided, since the states that were compared may fill their orbitals differently."]}, "run_times": {"this_property": ["r²SCAN single point with band energies, 22 runs (12 atoms, 600 k-points, spin-polarised): from 20 s (bands at 228 k-points) to 83 s (bands at 320 k-points) on 16 vCPUs, summing to 18 min.", "BoltzTraP2, band interpolation and Boltzmann transport, 4 runs (12 atoms, 17 bands): from 26 s (228 irreducible k-points) to 33 s (99 irreducible k-points) on 4 vCPUs (Intel Xeon), summing to 2.0 min.", "BoltzTraP2, band interpolation and Boltzmann transport (12 atoms, 17 bands, 4,232 irreducible k-points): 84 s on 32 vCPUs (AMD EPYC).", "Together these used 5.8 vCPU-hours."]}}